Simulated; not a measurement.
{"formula": "V8Cr2Co", "space_group": "C2/m", "property": "optical response and colour of a metal", "method": {"name": "r²SCAN", "program": "dft", "known_error": "In our tests on 21 metals, its reflectance near 633 nm missed the measured one by 4 percentage points in the median, but by 19 to 28 in copper, TiN and AuAl₂, and in an earlier test by 38 in VN."}, "notes": ["The spectrum is that of independent particles, without local fields or spin–orbit coupling. The free electrons' damping isn't calculated, but taken as 0.1 eV. The transitions between bands are smeared by 0.1 eV, and their lifetimes, which would smooth peaks and dips, are left out.", "A reflectance is a flat surface's at normal incidence, and the colour is that of its mirror reflection in daylight. They and ε are means over polarisations. The film is free-standing and has that mean ε, and the sunlight is AM1.5G. The sphere is far smaller than the wavelength, and a value for a range is a mean over photon energy. The dip is the lowest clear local minimum from 390 to 750 nm, and its place is only rough.", "The lowest plasmon is taken as the first energy at which ε₁ rises through zero with an ε₂ under 2, or under 5 if that zero is sharp. The strongest peak of energy loss can lie far higher. Over 8 eV ε₁ often grazes zero, so the plasmon can be many eV wide, and another zero could have counted. Its energy hasn't been tested against measurement.", "The remaining notes are on the crystal's structure and ground state.", "r²SCAN puts the magnetic metals Cr, Fe and Co too low in energy beside many of their compounds, so one that has been made can seem unstable, most of all where that element is among its competing phases."], "values": {"unscreened_plasma_energy_of_free_electrons_eV": 4.29, "least_unscreened_plasma_energy_over_polarisations_eV": 3.96, "polarisation_of_plasmon_and_onset": "in the direction in which the crystal conducts best", "lowest_plasmon_eV": 10.95, "interband_onset_eV": null, "reflectance_percent": {"450 nm": 55, "550 nm": 59, "633 nm": 62, "650 nm": 63}, "permittivity_at_633_nm": {"ε1": -4.9, "ε2": 29}, "dip_in_reflectance": {"wavelength_nm": 450, "reflectance_percent": 55}, "interband_ε2": {"0.5 eV": 99, "0.75 eV": 80, "1 eV": 65, "1.25 eV": 47, "1.5 eV": 40, "2 eV": 28, "3 eV": 25, "5 eV": 9.6}, "plasmonic_quality_−ε1/ε2_at_633_nm": 0.17, "colour_CIELAB": {"L*": 82, "a*": 1, "b*": 4, "C*": 4}, "sunlight_absorbed_by_an_opaque_piece_percent": 34, "daylight_through_a_10_nm_film_percent": 16, "width_of_hyperbolic_range_eV": 0.0, "absorption_of_a_small_sphere_in_water_um2_per_um3": {"400 to 700 nm": 10, "700 to 1350 nm": 3.2}, "mean_interband_ε2_from_800_to_2500_nm": 64}, "structure": {"cell": {"a": 12.147, "b": 4.099, "c": 6.414, "beta": 120.81}, "sites": [["V", "4i", 0.0954, 0, 0.455], ["V", "4i", 0.181, 0, 0.9164], ["V", "4i", 0.362, 0, 0.8106], ["V", "4i", 0.4516, 0, 0.2733], ["Cr", "4i", 0.2734, 0, 0.363], ["Co", "2a", 0, 0, 0]], "relaxed_in": "r²SCAN", "starting_structure": "a calculated one from the Alexandria database"}, "ground_state": {"method": "r²SCAN", "program": "dft", "energy_above_hull_meV_per_atom": 21, "magnetic_order": "none"}, "notes_on_the_results": {"notes": ["The free electrons' plasma energy is 4.29 eV (4.6 along b, 4.3 nearly perpendicular to the bc plane and 4.0 at 8° from c). The plasmon is given for light polarised in the direction in which the crystal conducts best. That polarisation's ε₁ first rises through zero at 2.63 eV, but with an ε₂ of 23 that is too damped to count as a plasmon. The lowest zero that is sharp, or has little loss, is the plasmon at 10.95 eV.", "Up to 8 eV, the mean ε₂ of the transitions between bands has a local peak of 5.9 at 7.3 eV. For light polarised in the direction in which the crystal conducts best, the ε₂ of the transitions between bands is already over 1 at 0.3 eV, the lowest energy that is looked at, so no onset is given. A clear window, in which it stays under 1 just above the plasmon, is looked for only where the plasmon lies under 5 eV.", "The absorption of a small sphere of it in water has no strong, clear peak between 0.5 and 5 eV, but rises to 30 μm² per μm³ by 5 eV. The sphere's plasmon needs ε₁ near −3.5 and a small ε₂.", "From 2.31 eV to 2.68 eV, ε₁ is negative for one polarisation and positive for another, and that is the widest of several such stretches. But to count as hyperbolic it has to be larger in size than ε₂ in both, and no such range is 0.05 eV wide. Within that stretch it comes nearest at 2.58 eV, where ε is −0.70 + 23i along b and 0.71 + 23i at 14° from c."]}, "run_times": {"this_property": ["r²SCAN single point with independent-particle optics (11 atoms, 525 k-points, 175 bands, k·p interpolation between the k-points): 91 s on 16 vCPUs (AMD EPYC)."]}}